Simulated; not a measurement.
{"formula": "CaHfRuO6", "space_group": "P-31c", "property": "Bader charges", "method": {"name": "r²SCAN, with Bader's analysis of the density", "program": "our DFT code", "known_error": "In our tests on over 100 crystals, our DFT code's and VASP's mean charges of an element differed by 0.01 e in the median, and by about 0.3 e at most, in perchlorates, where our DFT code's match a calculation with all the electrons."}, "notes": ["A Bader charge is not an oxidation state: in a salt it's usually smaller, and in an alloy it also counts how the atoms share the space.", "Our own script averages the atoms' charges, and gives any maximum of the density on a bond between two like atoms of a non-metal or metalloid to those atoms.", "Electrons between the atoms, as in an electride, count as an atom's unless the density has a maximum there.", "The values leave out spin–orbit coupling.", "The remaining notes are on the crystal's structure and ground state.", "Without a U, r²SCAN can turn an insulating oxide or halide with moments into a metal.", "The magnetic orders were compared without spin–orbit coupling, which is strong on Ru, and can change which is lowest.", "r²SCAN can give a metal moments that are too large, or that the real one lacks, and can choose the wrong order."], "caution": "The crystal's structure or ground state is in some doubt; see the notes after the results.", "structure": {"cell": {"a": 5.278, "c": 9.804}, "sites": [["Ca", "2b", 0, 0, 0], ["Hf", "2c", "1/3", "2/3", 0.25], ["Ru", "2d", "2/3", "1/3", 0.25], ["O", "12i", 0.0222, 0.3759, 0.6407]], "relaxed_in": "r²SCAN", "starting_structure": "a calculated one from the Alexandria database"}, "values": {"mean_charges_e": {"Ca": 1.66, "Hf": 2.69, "Ru": 2.26, "O": -1.1}, "mean_basin_volumes_Å3": {"Ca": 12.2, "Hf": 10.1, "Ru": 9.3, "O": 14.4}}, "ground_state": {"method": "r²SCAN", "program": "our DFT code", "energy_above_hull_meV_per_atom": 115, "magnetic_order": "ferromagnetic"}, "notes_on_the_results": {"notes": ["The remaining notes are on the crystal's structure and ground state.", "The Ru ions lie on a symmetry axis and, by a rough count from the net moment, may have their d level partly filled. Uniform strains that split it led to no clearly lower state, but no run started from a Jahn–Teller distortion that alternates from ion to ion. So r²SCAN could have missed a gap that needs such a distortion, or an order of the orbitals or charges."]}, "run_times": {"this_property": ["Our DFT code, r²SCAN single point with Bader charges (18 atoms, 600 k-points, spin-polarised): 39 s on 16 vCPUs (AMD EPYC)."]}}